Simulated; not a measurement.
{"formula": "Bi4Ge3O12", "space_group": "I-43d", "property": "the electronic and static permittivities, Born charges and optical vibrations at Γ", "method": {"name": "the dielectric response, starting from the crystal as relaxed in r²SCAN+D3", "program": "our DFT code", "run_in": "r²SCAN+D3", "as_run": ["Our DFT code calculated the response to a field and the vibrations at Γ by perturbation theory in r²SCAN+D3, for the relaxed crystal."], "by_quantity": ["birefringence: r²SCAN+D3, of the electrons alone, at long wavelengths; in size", "refractive index: r²SCAN+D3, of the electrons alone, at long wavelengths"], "in_general": "Perturbation theory gives the electronic permittivity and, except in most magnets, the Born charges. Where it can't take the ground state's functional, another stands in. Harmonic vibrations give the ions' part. Against measurements, r²SCAN's electronic permittivity was typically 5% off (HSE06's 2%), at worst 31% high or 66% low, and the top frequency 3%. Across 120 crystals, r²SCAN's static permittivity was typically 4% off below 20, and 21% above. Our DFT code gives the electrons' response and force constants. A repeat uses VASP. Our own scripts take slopes where runs give only forces or Berry phases, impose symmetry and sum rules, find the modes, and apply Gonze and Lee's formulas."}, "notes": ["Our DFT code calculated the response to a field and the vibrations at Γ by perturbation theory in r²SCAN+D3, for the relaxed crystal."], "values": {"electronic_permittivity": 4.24, "static_permittivity": 15.6, "refractive_index": 2.058, "birefringence": 0, "lowest_optical_vibration_at_Γ_in_cm⁻¹": 51, "highest_vibration_at_Γ_without_the_longitudinal_shift_in_cm⁻¹": 818, "highest_vibration_at_Γ_with_the_longitudinal_shift_in_cm⁻¹": 818}, "structure": {"cell": {"a": 10.483}, "sites": [["Bi", "16c", 0.085, 0.085, 0.085], ["Ge", "12a", 0.375, 0, 0.25], ["O", "48e", 0.0384, 0.1243, 0.6796]], "relaxed_in": "r²SCAN+D3", "starting_structure": "a measured one from the Crystallography Open Database"}, "notes_on_the_results": {"notes": ["Electronic permittivity ε∞, with the ions held: 4.24. Well below the gap and above the vibrations, the mean gives a refractive index of 2.058.", "Born charges in e, as means over directions: Bi +4.30 (principal values +3.57, +4.67 and +4.67), Ge +3.70, O −2.36 (principal values −3.47, −2.47 and −1.14).", "Static permittivity, with the ions free and the cell held: 15.6. Of the 11.4 that the ions add to the mean, 4.63 comes from the vibration at 152 cm⁻¹ (kinetic energy 42% O, 31% Ge and 26% Bi), 1.78 from that at 360 cm⁻¹ (70% O and 29% Ge) and 1.75 from that at 181 cm⁻¹ (64% O and 30% Ge). The lowest vibration that adds 0.1 or more is at 66 cm⁻¹ (87% Bi), and adds 1.09. The polar vibrations' mean frequency, weighted by what each adds and taken over inverse squares, is 145 cm⁻¹.", "Optical vibrations at Γ, without the longitudinal shift, run from 51 to 818 cm⁻¹, and number 111. The lowest one's kinetic energy is 79% Bi and 16% O, and the highest one's 99% O. With the field that a long polar wave brings, the polar vibrations reach 815 cm⁻¹ at most, so the highest frequency is still the 818 of one that isn't polar."]}, "run_times": {"this_calculation": ["Our DFT code, r²SCAN+D3 DFPT Γ-point phonons, permittivity and Born charges with their ground state (38 atoms, 3×3×3 k-mesh): 6.9 min on 16 vCPUs (AMD EPYC)."]}}